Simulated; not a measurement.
{"formula": "Li3PaTi2Te6", "space_group": "C2/m", "property": "Bader charges", "method": {"name": "r²SCAN+rVV10, with Bader's analysis of the density", "program": "our DFT code", "known_error": "In our tests on over 100 crystals, our DFT code's and VASP's mean charges of an element differed by 0.01 e in the median, and by about 0.3 e at most, in perchlorates, where our DFT code's match a calculation with all the electrons."}, "notes": ["A Bader charge is not an oxidation state: in a salt it's usually smaller, and in an alloy it also counts how the atoms share the space.", "Our own script averages the atoms' charges, and gives any maximum of the density on a bond between two like atoms of a non-metal or metalloid to those atoms.", "Electrons between the atoms, as in an electride, count as an atom's unless the density has a maximum there.", "The values leave out spin–orbit coupling.", "The remaining notes are on the crystal's structure and ground state.", "Few compounds of Pa have been made, so a missing competing phase is likelier than usual.", "A partly filled 5f shell has several states in r²SCAN, and a calculation can end in one that is up to 0.1 eV per atom above the lowest, with another gap and another ranking of the magnetic orders. In our tests, r²SCAN's volumes for metals with moments on uranium, plutonium or americium ran from 6% too small to 15% too large.", "The ground state's moments on protactinium are the spins alone, without the orbital moments that spin–orbit coupling brings. The real moments on protactinium, and their order, may be quite different, and in many such metals they vanish.", "DFT can miss strong correlation in the 5f bands of protactinium, so the real states at the Fermi level may be quite different.", "r²SCAN+rVV10 can give a metal moments that are too large, or that the real one lacks, and can choose the wrong order."], "caution": "The crystal's structure or ground state is in some doubt; see the notes after the results.", "values": {"mean_charges_e": {"Li": 0.9, "Pa": 1.83, "Ti": 1.35, "Te": -1.2}, "mean_basin_volumes_Å3": {"Li": 4.1, "Pa": 22.2, "Ti": 12.8, "Te": 40.8}}, "structure": {"cell": {"a": 7.057, "b": 12.199, "c": 7.448, "beta": 108.19}, "sites": [["Li", "2a", 0, 0, 0], ["Li", "4g", 0, 0.3457, 0], ["Pa", "2d", 0, 0.5, 0.5], ["Ti", "4h", 0, 0.1813, 0.5], ["Te", "4i", 0.2245, 0, 0.7363], ["Te", "8j", 0.2381, 0.1735, 0.2482]], "relaxed_in": "r²SCAN+rVV10", "starting_structure": "a calculated one from the Alexandria database"}, "ground_state": {"method": "r²SCAN+rVV10", "program": "our DFT code", "energy_above_hull_meV_per_atom": 18, "magnetic_order": "antiferromagnetic", "kind_of_order_is_decided_in_this_method": false}, "notes_on_the_results": {"notes": ["The remaining notes are on the crystal's structure and ground state.", "The magnetic order is undecided, since the lowest states are too close to rank with confidence.", "The ground state's bands, in r²SCAN+rVV10, touch or overlap only slightly, and that functional can close a real gap."]}, "run_times": {"this_property": ["Our DFT code, r²SCAN+rVV10 single point with Bader charges (24 atoms, 144 k-points, spin-polarised): 2.8 min on 16 vCPUs (Intel Xeon)."]}}